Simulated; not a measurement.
{"formula": "ErZrSb", "space_group": "I4/mmm", "property": "orbital make-up of the electronic states", "method": {"name": "r²SCAN, with Löwdin's projections of the states", "program": "our DFT code", "known_error": "In our tests on 61 crystals, our DFT code and VASP agreed within 0.05 eV on a centre and 1 point on a share nine times in ten, but another choice of orbitals often changes a share by 10 to 60% of itself, and typically moves a centre by 0.1 eV, or by 0.3 for an early metal's d and 0.7 for a metal's p."}, "notes": ["Our DFT code projects the states on free atoms' orbitals, made orthogonal by Löwdin's method, and our own script averages over energy, so counts and shares are approximate.", "A shell's centre is the mean energy of the middle 80% of its filled states, over all its element's atoms, and its marks are the means around their 10% and 90% points. Its count includes its share of the bonds, so a formally empty shell has one too.", "Energies are from the Fermi level, and states are counted down to −17 eV. A shell may have gaps between its marks, so its centre is a mean and needn't be a level. Weight in a distant band can pull a mark far out, and the centre too.", "Densities of states are of both spins, and are converged to about 5%, except beside narrow peaks and in dips. Those at the Fermi level are averaged over about 0.1 eV, so beside a steep edge they take in its tail.", "The rest of the states lies in shells that aren't named, such as most elements' outer s, or in no orbital, as between the atoms. Most metals' empty p shells aren't projected on, so their neighbours' counts and shares take in part of that weight.", "The d shell of Er is wide enough to take in part of the neighbours' states, so its weight in the filled states and at the Fermi level can be too high.", "These states are calculated without spin–orbit coupling, which would split Sb 5p.", "The remaining notes are on the crystal's structure and ground state.", "Er is calculated as trivalent, with its 4f electrons held in the core, so their moment and levels are left out. Its PAW file is pslibrary's, regenerated with an added f projector that was set by agreement with VASP.", "The ground state's values with spin–orbit coupling are our DFT code's without it, plus the changes that VASP finds in r²SCAN, since our DFT code can't add it with our PAW files that hold 4f electrons in the core."], "caution": "The crystal's structure or ground state is in some doubt; see the notes after the results.", "values": {"filled_shells": {"Er 5d": {"electrons_per_atom": 2.2, "centre_eV": -1.99, "lower_mark_eV": null, "upper_mark_eV": -0.2}, "Zr 4d": {"electrons_per_atom": 3.2, "centre_eV": -1.47, "lower_mark_eV": -4.4, "upper_mark_eV": -0.3}, "Sb 5s": {"electrons_per_atom": 1.4, "centre_eV": -10.05, "lower_mark_eV": -10.5, "upper_mark_eV": -8.9}, "Sb 5p": {"electrons_per_atom": 3.7, "centre_eV": -3.35, "lower_mark_eV": -4.7, "upper_mark_eV": -2.1}}, "states_at_the_fermi_level_per_eV_per_atom": 0.94, "mean_states_per_eV_per_atom_in_ranges_from_the_fermi_level": {"−1.5 to 0 eV": 0.79, "−0.3 to 0 eV": 1.0, "0 to 0.3 eV": 0.74, "0 to 1.5 eV": 0.54}, "shares_at_the_fermi_level_percent": {"Er 5d": 43, "Zr 4d": 41, "Sb 5p": 3, "the rest": 13}, "states_at_the_fermi_level_per_eV_per_atom_of_its_element": {"Er 5d": 1.21, "Zr 4d": 1.16, "Sb 5s": 0.012, "Sb 5p": 0.097}}, "structure": {"cell": {"a": 4.252, "c": 16.484}, "sites": [["Er", "4e", 0, 0, 0.1761], ["Zr", "4c", 0, 0.5, 0], ["Sb", "4e", 0, 0, 0.3655]], "relaxed_in": "r²SCAN", "starting_structure": "a calculated one from the Materials Project"}, "ground_state": {"method": "r²SCAN", "program": "our DFT code", "energy_above_hull_meV_per_atom": 0, "magnetic_order_without_4f_moments": "ferromagnetic", "kind_of_order_is_decided_in_this_method": false}, "notes_on_the_results": {"notes": ["Part of Er 5d lies far down, among the s bands, which pull its lower mark down to −6.8 eV, so that isn't given as a value.", "Within 1.5 eV of the Fermi level the density of states, per eV and atom and averaged over about 0.1 eV, is highest (1.09) at −0.35 eV. It stays above half of that from −1.28 to +0.47 eV. Within 1.5 eV of the Fermi level it is lowest (0.31) at +0.80 eV.", "The remaining notes are on the crystal's structure and ground state.", "The magnetic order is undecided, since the lowest states are too close to rank with confidence. DFT often gives a metal weak moments, outside its 4f shells, that the real one lacks, so this one's may not be real."]}, "run_times": {"this_property": ["Our DFT code, r²SCAN single point with density of states (6 atoms, 9×9×9 k-mesh, 16×16×16 k-mesh for the density of states, spin-polarised): 45 s on 16 vCPUs (AMD EPYC)."]}}